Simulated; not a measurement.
{"formula": "CaPd4Bi", "space_group": "F-43m", "property": "electric field gradients and quadrupole couplings", "method": {"name": "r²SCAN", "program": "our DFT code", "known_error": "In our tests on 74 crystals, 83 quadrupole couplings of various elements lay typically 10% from the measured ones, and within 25% four times in five, though small ones can be far off."}, "notes": ["The gradients are for atoms at rest. Vzz is the tensor's principal value of largest size. A coupling is the size of eQVzz/h, for the isotope's tabulated quadrupole moment Q (Stone, IAEA, INDC(NDS)-0833, 2021).", "Spin–orbit coupling is left out, which can move the gradients at and beside Bi. In our tests it moved some heavy elements' by next to nothing, and Bi's in Bi₂Se₃ by over half.", "The gradient at Pd is what is left of large parts that cancel. In our repeats of gradients over 0.3 × 10²¹ V/m² that passed our other checks, our DFT code's and VASP's sizes differed by over a quarter at 3 of 36 sites of Pd and 12 of 55 of Pt."], "values": {"sites": {"Ca": {"Vzz_1e21_V_per_m2": 0.0}, "Pd": {"Vzz_1e21_V_per_m2": -7.78, "asymmetry": 0.0, "Vzz_axis": "along ⟨111⟩", "isotope": "105Pd", "quadrupole_coupling_size_MHz": 124, "highest_NQR_line_MHz": 37.2}, "Bi": {"Vzz_1e21_V_per_m2": 0.0}}}, "structure": {"cell": {"a": 7.652}, "sites": [["Ca", "4a", 0, 0, 0], ["Pd", "16e", 0.6248, 0.6248, 0.6248], ["Bi", "4c", 0.25, 0.25, 0.25]], "relaxed_in": "r²SCAN", "starting_structure": "a calculated one from the Alexandria database"}, "ground_state": {"method": "r²SCAN", "program": "our DFT code", "energy_above_hull_meV_per_atom": 73, "magnetic_order": "none"}, "notes_on_the_results": {"notes": ["Among the atoms of Pd, Vzz lies along 4 different directions.", "By Löwdin's projections, Pd's d orbitals hold 9.36 electrons, and dxy + dx²−y² − (dxz + dyz)/2 − dz² is +0.06, with z along the axis of Vzz. These counts move charge from anions to cations, so they compare only between sites with like neighbours, and to about 0.03 electron. A positive imbalance makes Vzz more positive, but uneven p orbitals, which aren't counted, often outweigh it."]}, "run_times": {"this_property": ["Our DFT code, r²SCAN single point with electric field gradients, 2 runs (6 atoms): 22 s (12×12×12 k-mesh) and 29 s (15×15×15 k-mesh) on 4 vCPUs (AMD EPYC).", "Our DFT code, r²SCAN single point (6 atoms, 9×9×9 k-mesh): 14 s on 4 vCPUs (AMD EPYC).", "Together these used 4.3 vCPU-minutes."]}}